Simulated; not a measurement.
{"formula": "WMoTe4", "space_group": "Cmm2", "property": "electric field gradients and quadrupole couplings", "method": {"name": "r²SCAN+rVV10", "program": "dft", "known_error": "In our tests on 74 crystals, 83 quadrupole couplings of various elements lay typically 10% from the measured ones, and within 25% four times in five, though small ones can be far off."}, "notes": ["The gradients are for atoms at rest. Vzz is the tensor's principal value of largest size. A coupling is the size of eQVzz/h, for the isotope's tabulated quadrupole moment Q (Stone, IAEA, INDC(NDS)-0833, 2021). A site's number counts its element's sites in the structure's order.", "Spin–orbit coupling is left out, which can move the gradients at and beside W and Te. In our tests it moved some heavy elements' by next to nothing, and Bi's in Bi₂Se₃ by over half.", "We haven't compared a gradient at W with measurement, so the known error doesn't cover it.", "The remaining notes are on the crystal's structure and ground state.", "Without spin–orbit coupling, a narrow gap in r²SCAN+rVV10 of a compound of Sb, Te, Hg or Tl can be too wide as well as too narrow.", "With spin–orbit coupling a gap in r²SCAN+rVV10 is usually too narrow, so it needn't be nearer the real one than the gap without."], "caution": "The crystal's structure or ground state is in some doubt; see the notes after the results.", "values": {"sites": {"W": {"Vzz_1e21_V_per_m2": -19.6, "asymmetry": 0.03}, "Mo": {"Vzz_1e21_V_per_m2": -7.1, "asymmetry": 0.14, "Vzz_axis": "along b", "isotope": "95Mo", "quadrupole_coupling_size_MHz": 3.78, "highest_NQR_line_MHz": 1.13}, "Te1": {"Vzz_1e21_V_per_m2": -18.5, "asymmetry": 0.13}, "Te2": {"Vzz_1e21_V_per_m2": -18.4, "asymmetry": 0.09}}}, "structure": {"cell": {"a": 3.553, "b": 14.522, "c": 6.121}, "sites": [["W", "2a", 0, 0, 0], ["Mo", "2b", 0, 0.5, 0.4983], ["Te", "4e", 0, 0.1238, 0.3332], ["Te", "4e", 0, 0.3766, 0.8327]], "relaxed_in": "r²SCAN+rVV10", "starting_structure": "a calculated one from the Open Quantum Materials Database"}, "ground_state": {"method": "r²SCAN+rVV10", "program": "dft", "energy_above_hull_meV_per_atom": 25, "magnetic_order": "none"}, "notes_on_the_results": {"notes": ["By Löwdin's projections, Mo's d orbitals hold 5.48 electrons, and dxy + dx²−y² − (dxz + dyz)/2 − dz² is −0.01, with z along the axis of Vzz. These counts move charge from anions to cations, so they compare only between sites with like neighbours, and to about 0.03 electron. A positive imbalance makes Vzz more positive, but uneven p orbitals, which aren't counted, often outweigh it.", "The remaining notes are on the crystal's structure and ground state.", "Another structure of this formula, one from Alexandria in space group Cm, lies 16 meV per atom below the crystal."]}, "run_times": {"this_property": ["r²SCAN+rVV10 single point with electric field gradients (6 atoms, 240 k-points): 19 s on 4 vCPUs (AMD EPYC).", "r²SCAN+rVV10 single point (6 atoms, 240 k-points): 24 s on 4 vCPUs (AMD EPYC).", "Together these used 2.9 vCPU-minutes."]}}